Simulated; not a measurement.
{"formula": "GeO2N", "space_group": "Pm", "property": "refractive index and optical absorption", "method": {"name": "r²SCAN+rVV10 by independent particles, moved to HSE06's gap, without excitons, local fields, phonons or spin–orbit coupling", "program": "dft", "known_error": "In our tests on 54 crystals with direct gaps over 1.2 eV, it missed the refractive index measured below the gap by 3% on average, while Abbe numbers were about a quarter too high, and absorption near the edge was often only half the measured."}, "notes": ["Local fields would lower the index and the absorption most for light polarised perpendicular to its layers. In our tests on four layered semiconductors, that index less the one within the layers was 0.2 to 0.6 too high, so a large birefringence may be half the real one, and a small one many times too small or of the wrong sign.", "The remaining notes are on the crystal's structure and ground state.", "The gap in r²SCAN+rVV10 is typically 20 to 30% too narrow, by our tests."], "values": {"refractive_index_at_long_wavelengths": 1.63, "electronic_permittivity": 2.65, "refractive_index_at_589_nm": 1.64, "refractive_index_at_589_nm_by_polarisation": {"at 16° from c": 1.61, "along b": 1.64, "at 31° from a": 1.68}, "birefringence_at_long_wavelengths": 0.07, "birefringence_at_589_nm": 0.073, "abbe_number": 53, "onset_of_direct_absorption_at_1_per_μm_eV": 5.82, "onset_above_band_gap_eV": 0.35, "onset_of_direct_absorption_at_10_per_μm_eV": 6.17, "direct_absorption_at_589_nm_per_μm": 0, "efficiency_of_an_ideal_solar_cell_0.5_μm_thick_by_direct_absorption_percent": 0.0}, "structure": {"cell": {"a": 4.896, "b": 2.972, "c": 8.047, "beta": 104.69}, "sites": [["Ge", "1a", 0, 0, 0], ["Ge", "1a", 0.3954, 0, 0.748], ["O", "1a", 0.0652, 0, 0.7953], ["O", "1a", 0.6303, 0, 0.9533], ["O", "1b", 0.1224, 0.5, 0.1113], ["O", "1b", 0.4326, 0.5, 0.6385], ["N", "1a", 0.6485, 0, 0.3488], ["N", "1a", 0.8746, 0, 0.4114]], "relaxed_in": "r²SCAN+rVV10", "starting_structure": "a calculated one from the Alexandria database"}, "ground_state": {"method": "r²SCAN+rVV10", "program": "dft", "energy_above_hull_meV_per_atom": 147, "magnetic_order": "none"}, "notes_on_the_results": {"notes": ["Every transition is moved up by 1.31 eV, which makes the least direct gap 5.47 eV, as in HSE06. That is also its band gap.", "The transition across r²SCAN+rVV10's least direct gap, at Γ, is forbidden or nearly so: its Kane energy 2|p|²/m is under 0.01 eV. The first transition at that point whose mean Kane energy is 1 eV or more lies 0.36 eV higher.", "Direct absorption that is under 1 per μm, but can still matter in a thick piece, begins at the least direct gap of 5.47 eV.", "Some polarisation reaches 1 per μm at 5.81 eV, and at 6.34 eV all of them do, a spread of 0.53 eV. The first polarisation lies along b and the last at 5° from c, 90° apart.", "Up to 12 eV, the mean ε₂, smoothed by 0.1 eV, has peaks of 1.1 at 8.5 eV and 4.8 at 11.7 eV.", "The onsets share the error of HSE06's gap. In our tests on crystals other than halides to which it gave 4 to 6 eV, HSE06 missed 14 measured band gaps by 0.4 eV on average, nearly always too narrow, and 28 edges of absorption by as much, either way."]}, "run_times": {"this_property": ["HSE06 single point with band energies (8 atoms, 50 k-points, bands at 4 k-points): 8 s on 16 vCPUs (AMD EPYC).", "r²SCAN+rVV10 single point with independent-particle optics (8 atoms, 150 k-points, 75-point k-mesh for the optics, 56 bands, k·p interpolation between the k-points): 28 s on 4 vCPUs (AMD EPYC).", "r²SCAN+rVV10 single point with independent-particle optics (8 atoms, 150 k-points, 1 k-point for the optics, 15 empty bands): 24 s on 4 vCPUs (AMD EPYC).", "Together these used 5.6 vCPU-minutes."]}}